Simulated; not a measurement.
{"formula": "ThBC", "space_group": "P4_122", "property": "Bader charges", "method": {"name": "r²SCAN, with Bader's analysis of the density", "program": "our DFT code", "known_error": "In our tests on over 100 crystals, our DFT code's and VASP's mean charges of an element differed by 0.01 e in the median, and by about 0.3 e at most, in perchlorates, where our DFT code's match a calculation with all the electrons."}, "notes": ["A Bader charge is not an oxidation state: in a salt it's usually smaller, and in an alloy it also counts how the atoms share the space.", "Our own script averages the atoms' charges, and gives any maximum of the density on a bond between two like atoms of a non-metal or metalloid to those atoms.", "Electrons between the atoms, as in an electride, count as an atom's unless the density has a maximum there.", "The values leave out spin–orbit coupling."], "values": {"mean_charges_e": {"Th": 2.08, "B": 0.25, "C": -2.32}, "mean_basin_volumes_Å3": {"Th": 20.2, "B": 9.6, "C": 15.7}}, "structure": {"cell": {"a": 3.791, "c": 25.366}, "sites": [["Th", "8d", 0.1875, 0.3072, 0.0707], ["B", "8d", 0.196, 0.3512, 0.2269], ["C", "8d", 0.185, 0.3062, 0.1683]], "relaxed_in": "r²SCAN", "starting_structure": "a calculated one from the Materials Project"}, "ground_state": {"method": "r²SCAN", "program": "our DFT code", "energy_above_hull_meV_per_atom": 0, "magnetic_order": "none"}, "run_times": {"this_property": ["Our DFT code, r²SCAN single point with Bader charges (24 atoms, 242 k-points): 26 s on 16 vCPUs (AMD EPYC)."]}}